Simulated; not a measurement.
{"formula": "Na3SbS4", "space_group": "P-42_1c", "property": "relaxed structure and ground state", "method": {"name": "r²SCAN+D4", "program": "dft", "in_general": "The crystal is relaxed with density functional theory in a plane-wave PAW code, using r²SCAN+D4, with spin. That is r²SCAN, a meta-GGA functional, with the D4 correction for dispersion forces. DFT starts from a learned potential's guess (PET-MAD or PET-OMat) where that lies near the starting structure, and from the starting structure too where the guess goes far. A few collinear magnetic orders are tried wherever a moment survives, and the relaxation keeps the starting symmetry unless such an order lowers it. All this is at 0 K, for perfectly ordered crystals, without zero-point energy, spin–orbit coupling or a Hubbard U. D4 adds an attraction between pairs of atoms, whose strength goes by their elements, their numbers of neighbours and their estimated charges, and a term for triples. For many elements the pairs' strength can change abruptly with the number of neighbours, which put steps of up to 40 meV per atom in the energies of their measured crystals as we scaled the cells. Such steps turned up with Be, Na, Mg, K, Ca, Cr, Mn, Fe, Co, Ni, Rb, Sr, Tc, Ru, Pd, In, Sn, Cs, Ba, Eu, Re, Os, Tl and Pb, though seldom with some of them. Smaller ones, of up to about 7 meV per atom, also turned up with some of the other elements, most often Mo and W."}, "notes": ["The dispersion term of r²SCAN+D4 can change abruptly with an atom's number of neighbours. As we scaled measured crystals' cells, this put steps of up to 18 meV per atom in the energies of some with Na. We didn't check this crystal or its elements' references for such a step. One could make its cell and energy wrong."], "structure": {"cell": {"a": 7.084, "c": 7.292}, "sites": [["Na", "2a", 0, 0, 0], ["Na", "4d", 0, 0.5, 0.0742], ["Sb", "2b", 0, 0, 0.5], ["S", "8e", 0.1716, 0.2115, 0.3182]], "relaxed_in": "r²SCAN+D4", "starting_structure": "a measured one from the Crystallography Open Database", "before_relaxation": {"space_group": "P-42_1c", "cell": {"a": 7.165, "c": 7.29}, "sites": [["Na", "2a", 0, 0, 0], ["Na", "4d", 0, 0.5, 0.0601], ["Sb", "2b", 0, 0, 0.5], ["S", "8e", 0.1724, 0.2056, 0.3171]]}}, "values": {"volume_Å3_per_atom": 22.87, "density_g_per_cm3": 2.89, "formation_energy_eV_per_atom": -0.94, "band_gap_eV": 2.41, "least_direct_gap_eV": 2.41, "magnetic_order": "none"}, "measured": ["Measured at an unlisted temperature: a = 7.165 Å and c = 7.290 Å (Gamo et al., ACS Applied Energy Materials, 2021; COD 4518779). The relaxed volume is 2.2% smaller. In the measured cell, the relaxed fractional coordinates put every atom within 0.11 Å of its measured place."], "notes_on_the_results": {"notes": ["Relaxed Na₃SbS₄: space group P-42_1c, 16 atoms in the primitive cell, 22.87 Å³ per atom, 2.89 g/cm³", "Neighbours: Na1 has 8 S (4 at 3.02 and 4 at 3.37 Å) [NaS₈ triangular dodecahedron]. Na2 has 6 S (2 at 2.88, 2 at 2.97 and 2 at 3.02 Å). Sb has 4 S at 2.34 Å [SbS₄ tetrahedron]. S has 1 Sb at 2.34 Å and 5 Na at 2.88 to 3.37 Å. The shortest Na–Na distance is 3.58 Å and Na–Sb 3.58 Å.", "Formation energy: −0.940 eV per atom, from bcc Na (space group Im-3m), rhombohedral Sb (space group R-3m) and orthorhombic S₈ (space group Fddd).", "Magnetism: no moments survive from a start with parallel spins.", "Band gap (r²SCAN+D4): 2.41 eV, direct, at Γ."]}, "run_times": {"this_calculation": ["r²SCAN+D4 single point, 2 runs (16 atoms): 14 s (108 k-points) and 15 s (36 k-points, spin-polarised) on 4 vCPUs (AMD EPYC).", "r²SCAN+D4 relaxation (16 atoms, 36 k-points, 6 steps): 14 s on 4 vCPUs (AMD EPYC).", "r²SCAN+D4 single point with band energies, 2 runs (16 atoms, 36 k-points): 8 s (bands at 3 k-points) and 18 s (bands at 24 k-points) on 4 vCPUs (AMD EPYC).", "Together these used 4.6 vCPU-minutes."]}}